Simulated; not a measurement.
{"material": "amorphous Si₇₃Al₂₇ oxynitride with 58% N", "family": "silicate glasses and oxynitrides", "design": {"base": "Si", "second": "Al", "second_percent": 27, "third": null, "third_percent": 0, "fourth": null, "fourth_percent": 0, "nitrogen": 58}, "nominal_atomic_percent": {"Al": 11.04, "N": 34.29, "O": 24.83, "Si": 29.85}, "method": "One cell of this glass, which learned potentials quenched from the melt and DFT then relaxed. One cell's values scatter about the glass's. Springs kept the hot anions from pairing. So fast a quench leaves more disorder than a real glass has, and the composition may really crystallise or unmix. VASP then calculated the cells in r²SCAN+rVV10 at one k-point, without spin. A learned potential proposes how the ions follow a strain or a field, and directions in which it slides are pinned. That can leave one cell's modulus a fifth too high. The moduli are Voigt's averages, an upper bound. Neighbours are counted within 1.32 times the cation's usual distance to its three nearest anions, and their means are over the cations. The mean bond length averages each kind of bond's median. The formation energy is from the elements' crystals and molecules, with no correction. The electrons' responses are plain r²SCAN's. The spectrum is of independent electrons on a finer mesh, with the empty bands raised by HSE06's shift. Tauc's line is fitted where α is 30,000 to 200,000 per cm, and no gap is given where it ends well below the cells' lowest transitions. The index is at 633 nm, from ε∞ in a finite field, with that spectrum's dispersion.", "check_against_measurements": {"summary": "Against measurements on dense films and bulk glasses of oxides and oxynitrides, this method's mean error, and its root-mean-square error in a change, were: density 1% low and 5% (45 cases); Young's modulus 18% low and 21% (29 cases); index 1% high and 3% (34 cases); dielectric constant κ 3% low and 37% (76 cases); Tauc gap 13% low and 23% (31 cases, and 1 with no value). Over amorphous materials of all sorts, they were 1% high and 2% for 50 bond lengths, and 1% high and 13% for 53 coordination numbers. No formation energy or thermal conductivity was compared.", "properties": {"density": {"bar": "met", "least_change_taken_as_resolved": "12%"}, "Young's modulus": {"bar": "missed, with an error in a change of 21% (23% among films), against a bar of 11% and 64% for predicting no change", "least_change_taken_as_resolved": "26%"}, "refractive index": {"bar": "missed, with an error in a change of 4.1% among films, against a bar of 3.5% and 19% for predicting no change", "least_change_taken_as_resolved": "7%"}, "dielectric constant κ": {"bar": "missed, with an error in a change of 37% (45% among films), against a bar of 15% and 90% for predicting no change", "least_change_taken_as_resolved": "45%"}, "Tauc gap": {"bar": "missed, with an error in a change of 23%, against a bar of 9% and 39% for predicting no change", "least_change_taken_as_resolved": "26%"}, "mean bond length": {"bar": "missed, with an error in a change of 2.7% among films, against a bar of 2% and 22% for predicting no change", "least_change_taken_as_resolved": "4%"}, "mean coordination number": {"bar": "missed, with an error in a change of 13% (15% among films), against a bar of 10% and 69% for predicting no change", "least_change_taken_as_resolved": "17%"}}}, "atoms_in_the_cell": {"Al": 11, "N": 35, "O": 24, "Si": 30}, "density_g_per_cm3": 2.922, "youngs_modulus_gpa": 191.619, "mean_coordination": 4.049, "mean_bond_length_angstrom": 1.738, "formation_energy_ev_per_atom": -1.846, "static_dielectric_constant": 7.404, "refractive_index": 1.848, "tauc_gap_ev": 5.116, "bulk_modulus_gpa": 135.881, "shear_modulus_gpa": 75.741, "electronic_dielectric_constant": 3.339, "hse06_gap_between_levels_at_gamma_ev": 3.902, "failures": [], "structure_from_the_learned_potential": {"cubic_cell_side_angstrom": 10.466, "positions_angstrom": {"Al": [[1.583, 3.787, 6.34], [9.843, 6.603, 6.945], [6.581, 3.605, 7.739], [3.338, 1.325, 10.359], [8.047, 4.615, 10.38], [8.115, 9.149, 6.874], [0.45, 2.625, 4.152], [6.536, 7.349, 10.43], [8.707, 1.392, 8.422], [3.764, 3.314, 4.562], [10.316, 5.153, 1.096]], "N": [[1.582, 1.386, 0.377], [8.13, 9.131, 5.052], [0.277, 9.505, 10.106], [3.497, 0.964, 8.562], [4.653, 3.429, 8.151], [3.169, 8.523, 9.044], [6.869, 8.552, 2.636], [0.261, 6.896, 0.825], [5.447, 9.459, 4.854], [3.78, 6.209, 7.539], [9.187, 3.396, 4.29], [10.417, 7.396, 5.348], [8.17, 7.357, 7.115], [10.363, 7.676, 8.484], [1.421, 6.318, 3.126], [0.249, 2.182, 6.018], [5.834, 7.457, 8.703], [0.865, 1.379, 2.926], [1.439, 10.065, 7.372], [4.2, 9.188, 6.995], [6.79, 3.683, 9.543], [4.038, 4.902, 10.07], [4.703, 2.356, 0.57], [4.527, 4.922, 5.178], [1.062, 3.965, 1.66], [1.803, 4.119, 8.286], [0.202, 10.073, 4.801], [3.042, 7.543, 5.026], [7.213, 2.499, 2.06], [3.044, 7.221, 0.994], [2.007, 3.635, 4.14], [1.813, 5.536, 5.868], [9.463, 10.355, 7.485], [9.847, 4.603, 7.055], [1.329, 9.221, 2.187]], "O": [[10.075, 2.425, 8.695], [7.686, 6.145, 9.542], [7.913, 1.123, 9.96], [5.686, 6.255, 1.083], [4.195, 8.669, 2.834], [6.678, 5.187, 6.856], [3.6, 4.936, 2.293], [3.115, 10.043, 0.573], [5.302, 8.774, 0.498], [4.769, 2.509, 3.416], [8.362, 8.185, 0.423], [9.608, 2.346, 1.098], [8.581, 4.773, 1.72], [6.761, 10.099, 7.355], [6.371, 6.944, 4.817], [3.06, 2.662, 6.195], [7.947, 2.594, 7.006], [9.464, 8.301, 2.949], [5.109, 1.307, 6.416], [6.909, 4.528, 3.994], [8.556, 0.044, 1.777], [5.551, 0.412, 2.064], [9.812, 4.657, 9.887], [2.805, 10.235, 4.317]], "Si": [[4.108, 5.841, 1.038], [9.262, 3.272, 6.066], [9.66, 8.684, 4.549], [3.824, 8.943, 4.426], [8.37, 8.926, 1.951], [4.331, 7.755, 8.019], [1.37, 10.198, 0.733], [5.468, 10.165, 6.414], [3.421, 6.056, 5.872], [0.226, 9.369, 8.359], [0.288, 0.428, 6.324], [5.136, 3.547, 9.907], [5.467, 9.305, 2.1], [1.423, 6.777, 4.803], [6.764, 8.477, 4.372], [7.074, 6.562, 7.986], [8.008, 3.754, 3.051], [0.111, 3.947, 8.558], [3.353, 4.815, 8.51], [6.124, 5.397, 5.109], [2.051, 4.702, 2.837], [4.007, 2.04, 7.381], [0.741, 2.293, 1.487], [3.651, 8.547, 0.156], [1.511, 7.469, 1.853], [10.038, 7.889, 10.148], [5.509, 2.039, 2.084], [3.015, 9.903, 7.983], [1.346, 10.345, 3.54], [8.257, 1.465, 1.039]]}}, "structure_relaxed_by_dft": {"cubic_cell_side_angstrom": 10.46, "positions_angstrom": {"Al": [[1.581, 3.79, 6.296], [9.85, 6.595, 6.937], [6.568, 3.593, 7.726], [3.336, 1.326, 10.357], [8.046, 4.607, 10.368], [8.114, 9.132, 6.875], [0.441, 2.615, 4.136], [6.531, 7.335, 10.428], [8.702, 1.385, 8.421], [3.756, 3.309, 4.562], [10.303, 5.146, 1.1]], "N": [[1.575, 1.387, 0.36], [8.127, 9.132, 5.05], [0.286, 9.487, 10.104], [3.501, 0.968, 8.56], [4.643, 3.441, 8.152], [3.175, 8.52, 9.042], [6.866, 8.532, 2.638], [0.256, 6.885, 0.826], [5.45, 9.476, 4.844], [3.789, 6.207, 7.536], [9.175, 3.383, 4.283], [10.409, 7.4, 5.341], [8.17, 7.339, 7.094], [10.36, 7.665, 8.475], [1.414, 6.314, 3.133], [0.252, 2.176, 6.004], [5.836, 7.45, 8.695], [0.881, 1.38, 2.911], [1.446, 10.055, 7.372], [4.206, 9.194, 6.987], [6.79, 3.667, 9.534], [4.023, 4.899, 10.072], [4.697, 2.361, 0.578], [4.516, 4.916, 5.176], [1.062, 3.96, 1.663], [1.807, 4.11, 8.265], [0.207, 10.067, 4.797], [3.048, 7.549, 5.022], [7.198, 2.502, 2.061], [3.041, 7.216, 1.002], [1.984, 3.644, 4.17], [1.81, 5.556, 5.883], [9.464, 10.343, 7.481], [9.849, 4.6, 7.038], [1.336, 9.216, 2.188]], "O": [[10.065, 2.423, 8.676], [7.69, 6.142, 9.54], [7.904, 1.105, 9.954], [5.685, 6.233, 1.086], [4.191, 8.674, 2.835], [6.682, 5.176, 6.843], [3.588, 4.926, 2.305], [3.12, 10.043, 0.568], [5.304, 8.754, 0.498], [4.756, 2.483, 3.429], [8.353, 8.184, 0.418], [9.594, 2.343, 1.103], [8.57, 4.766, 1.715], [6.764, 10.088, 7.353], [6.33, 6.959, 4.844], [3.06, 2.659, 6.188], [7.944, 2.583, 7.0], [9.467, 8.303, 2.942], [5.122, 1.323, 6.424], [6.909, 4.552, 3.984], [8.542, 0.046, 1.785], [5.559, 0.404, 2.043], [9.813, 4.65, 9.876], [2.803, 10.242, 4.328]], "Si": [[4.097, 5.834, 1.049], [9.258, 3.264, 6.059], [9.654, 8.686, 4.543], [3.825, 8.953, 4.427], [8.361, 8.922, 1.951], [4.332, 7.756, 8.01], [1.369, 10.199, 0.739], [5.474, 10.174, 6.41], [3.42, 6.064, 5.873], [0.232, 9.357, 8.358], [0.297, 0.424, 6.321], [5.137, 3.552, 9.91], [5.469, 9.293, 2.099], [1.424, 6.783, 4.808], [6.757, 8.477, 4.374], [7.078, 6.558, 7.982], [7.997, 3.754, 3.049], [0.119, 3.943, 8.541], [3.352, 4.816, 8.506], [6.111, 5.398, 5.107], [2.037, 4.699, 2.849], [4.004, 2.048, 7.382], [0.738, 2.294, 1.471], [3.649, 8.541, 0.163], [1.505, 7.462, 1.852], [10.029, 7.874, 10.143], [5.5, 2.033, 2.086], [3.023, 9.9, 7.985], [1.348, 10.344, 3.534], [8.24, 1.464, 1.041]]}}, "run_times": ["melt and quench on the learned potential PET-MAD-S 1.6, 6 runs (98 to 103 atoms): 7,453 to 8,297 s each on 4 vCPUs (AMD EPYC).", "r²SCAN+rVV10 relaxation in VASP, 6 runs (98 to 103 atoms): 202 to 392 s each on 16 vCPUs (AMD EPYC, Intel Xeon).", "r²SCAN response to a field in VASP, 4 runs (98 to 103 atoms): 338 to 570 s each on 16 vCPUs (Intel Xeon).", "r²SCAN+rVV10 force constants in VASP, 4 runs (98 to 103 atoms): 331 to 729 s each on 16 vCPUs (AMD EPYC, Intel Xeon).", "r²SCAN+rVV10 elastic constants in VASP, 6 runs (98 to 103 atoms): 512 to 833 s each on 16 vCPUs (AMD EPYC).", "HSE06 levels in VASP, 4 runs (98 to 103 atoms): 71 to 94 s each on 16 vCPUs (Intel Xeon).", "r²SCAN optical spectrum in VASP, 4 runs (98 to 103 atoms): 289 to 490 s each on 16 vCPUs (AMD EPYC, Intel Xeon)."]}